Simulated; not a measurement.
{"formula": "TaB2", "space_group": "P6/mmm", "property": "the elastic constants, and the bulk, shear and Young's moduli", "method": {"name": "small strains, starting from the crystal as relaxed in PBE", "program": "our DFT code", "run_in": "PBE", "as_run": ["Our DFT code strained the relaxed crystal, in PBE."], "in_general": "The cell is strained slightly along each independent direction, its atoms are relaxed, and the elastic constants are read from the stresses, in the ground state's own method and magnetic order. The moduli are Hill's means for a dense polycrystal at 0 K. They say how a perfect crystal gives at first, and nothing of when it yields or breaks. Our DFT code, VASP or ABINIT gives the forces and stresses, and our own scripts fit the constants to them. Outside our DFT code they also relax the atoms, and they correct VASP's stress for its cutoff."}, "notes": ["Our DFT code strained the relaxed crystal, in PBE."], "values": {"bulk_modulus_in_GPa": 305, "shear_modulus_in_GPa": 196, "Young's_modulus_in_GPa": 484}, "structure": {"cell": {"a": 3.1, "c": 3.323}, "sites": [["Ta", "1a", 0, 0, 0], ["B", "2d", "1/3", "2/3", 0.5]], "relaxed_in": "PBE", "starting_structure": "a measured one from the Crystallography Open Database"}, "notes_on_the_results": {"notes": ["Elastic constants in GPa (atoms relaxed under strains of about 2%, x along a and y in the plane of a and b): C₁₁ = 596, C₁₂ = 142, C₁₃ = 208, C₃₃ = 441, C₄₄ = 208.", "A polycrystal, by Hill's mean: bulk modulus 305 GPa, shear modulus 196 GPa, Young's modulus 484 GPa, Poisson's ratio 0.24."]}, "run_times": {"this_calculation": ["Our DFT code, PBE relaxation in a fixed cell for the elastic constants, 2 runs (3 atoms, 12,672 k-points, 1 step): 3 s each on 4 vCPUs (AMD EPYC).", "Our DFT code, PBE relaxation in a fixed cell for the elastic constants, 2 runs (3 atoms, 12,672 k-points, 3 steps): 9 s each on 16 vCPUs (AMD EPYC).", "Together these used 5.2 vCPU-minutes."]}}